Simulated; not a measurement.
{"formula": "LaRhO3", "space_group": "Pnma", "property": "dielectric response", "method": {"name": "r²SCAN perturbation theory, at 0 K", "program": "dft", "known_error": "In our tests against measurements, in r²SCAN, electronic permittivities over 5, in transition metals' compounds, were typically 16% too high (12 crystals), and static ones from 20 to 40 were 16% off (20, mostly measured at room temperature)."}, "notes": ["In our tests on crystals that have gaps under 1.5 eV and no Pb or Bi, the electronic permittivity was up to 40% off.", "The indices and the reflectance, at normal incidence, hold well below the gap and above the vibrations, and the polarisability is by Clausius and Mossotti's relation. A single permittivity is a mean over directions, and the single index and the reflectance follow from the mean electronic permittivity. The principal indices are listed lowest first, and the birefringence is their spread.", "Tensors have x along a and y in the plane of a and b, and a Born tensor is that of the atom at its site's listed position, with a row for each direction of the field. An element's sites are numbered in the structure's order.", "The listed frequencies are harmonic, at Γ and transverse, with each degenerate set given once. Stability away from Γ wasn't calculated."], "caution": "Some of these results are doubtful; see the notes after them.", "structure": {"cell": {"a": 5.751, "b": 7.904, "c": 5.516}, "sites": [["La", "4c", 0.0616, 0.25, 0.4843], ["Rh", "4a", 0, 0, 0], ["O", "4c", 0.4759, 0.25, 0.5966], ["O", "8d", 0.2004, 0.5493, 0.6951]], "relaxed_in": "r²SCAN", "starting_structure": "a measured one from the Crystallography Open Database"}, "values": {"static_permittivity": 21.1, "electronic_permittivity": 9.74, "ionic_permittivity": 11.3, "refractive_index": 3.12, "principal_refractive_indices": [3.078, 3.105, 3.18], "birefringence": 0.101, "reflectance_below_the_gap": 0.265, "electronic_polarisability_Å3_per_formula_unit": 11.1, "static_permittivity_tensor": [[20.6, 0, 0], [0, 21.5, 0], [0, 0, 21.1]], "electronic_permittivity_tensor": [[10.1, 0, 0], [0, 9.48, 0], [0, 0, 9.64]], "born_charges_e": [{"site": "La", "mean": 4.46, "tensor": [[4.46, 0, 0.14], [0, 4.35, 0], [0.35, 0, 4.56]]}, {"site": "Rh", "mean": 2.11, "tensor": [[2.3, -0.21, -0.78], [-0.56, 2.25, -0.9], [0.61, 1.01, 1.8]]}, {"site": "O1", "mean": -2.2, "tensor": [[-1.52, 0, -0.41], [0, -3.46, 0], [-0.55, 0, -1.63]]}, {"site": "O2", "mean": -2.18, "tensor": [[-2.62, 0.05, 0.88], [0.01, -1.57, -0.16], [0.95, -0.22, -2.37]]}], "infrared_active_frequencies_cm-1": [118, 129, 144, 145, 146, 153, 214, 239, 247, 250, 250, 255, 268, 289, 321, 346, 463, 470, 473, 489, 502, 508, 520, 541, 543], "permittivity_that_each_adds": [0.58, 0.03, 1.44, 2.23, 1.01, 1.21, 0.02, 0.38, 0.1, 0.77, 0.03, 0.21, 0.04, 0.0, 0.73, 0.09, 0.01, 0.15, 0.0, 0.31, 0.31, 0.06, 0.52, 0.72, 0.39], "other_optical_frequencies_cm-1": [80, 91, 97, 135, 137, 146, 159, 160, 165, 216, 219, 240, 245, 248, 258, 269, 345, 373, 392, 408, 427, 431, 462, 482, 503, 537, 563, 565, 567, 573, 600, 604], "highest_polar_longitudinal_frequency_cm-1": 609}, "ground_state": {"method": "r²SCAN", "program": "dft", "energy_above_hull_meV_per_atom": 0, "magnetic_order": "none"}, "notes_on_the_results": {"notes": ["The k-mesh may be coarse for the vibrations. It wasn't refined further, since a small error in their forces would change the static permittivity by under 4%.", "The least direct gap is only 0.84 eV in r²SCAN, whose gaps are usually too narrow, so the electronic permittivity and the figures that follow from it may be too large. In our tests r²SCAN's ε∞ was 7% above measurement in GaAs, but 29% in Cu₂O, whose band edge has d states.", "Of the 11.3 that the ions add to the mean permittivity, 2.23 comes from the vibration at 145 cm⁻¹ (kinetic energy 48% La, 41% Rh and 11% O), 1.44 from that at 144 cm⁻¹ (51% Rh, 31% La and 18% O) and 1.21 from that at 153 cm⁻¹ (47% Rh and 46% La). The lowest vibration that adds 0.1 or more is at 118 cm⁻¹ (76% La and 17% Rh), and adds 0.58. The polar vibrations' mean frequency, weighted by what each adds and taken over inverse squares, is 177 cm⁻¹.", "The lowest optical vibration's kinetic energy is 79% La and 13% Rh, and the highest one's 100% O.", "The structure's symmetry forbids piezoelectricity.", "The remaining notes are on the crystal's structure and ground state.", "Learned potentials relaxed some other structures of this formula and put them higher, and DFT didn't calculate them, so one may still be lower.", "In our tests on compounds of Rh, Ir, Pd, Pt or Au with oxygen or a halogen, so narrow a gap in r²SCAN was typically 45 to 65% narrower than HSE06's, which may itself be too wide."]}, "run_times": {"this_property": ["r²SCAN DFPT Γ-point phonons, permittivity and Born charges with their ground state (20 atoms, 96 k-points, further k-points of its own for the field's response): 2.0 min on 16 vCPUs (AMD EPYC)."]}}